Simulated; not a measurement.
{"formula": "NbRu2Pd", "space_group": "P4/mmm", "property": "Mössbauer parameters", "of": {"nucleus": "99Ru"}, "method": {"name": "r²SCAN", "program": "dft", "known_error": "In our tests its isomer shifts missed 11 measured ones by 0.06 mm/s on average, of a range of 1.9."}, "notes": ["The parameters are for atoms at rest. Velocities are for the γ ray of 89.4 keV. The coupling is eQVzz, for the excited level's tabulated quadrupole moment Q of +231 mb (Stone, IAEA, INDC(NDS)-0833, 2021).", "The isomer shift is against Ru metal, from the density at the nucleus by a straight line that is fitted to the measured shifts of 11 sites. Four of those are complex ions, which we calculated in salts of our own choice. We haven't compared this nucleus's calculated couplings with measured ones."], "structure": {"cell": {"a": 3.919, "c": 3.82}, "sites": [["Nb", "1a", 0, 0, 0], ["Ru", "2e", 0, 0.5, 0.5], ["Pd", "1c", 0.5, 0.5, 0]], "relaxed_in": "r²SCAN", "starting_structure": "a calculated one from the Alexandria database"}, "values": {"sites": {"Ru": {"isomer_shift_mm_per_s": -0.05, "quadrupole_coupling_mm_per_s": -0.12, "Vzz_1e21_V_per_m2": -1.59, "asymmetry": 0.32, "Vzz_axis": "at right angles to c"}}}, "ground_state": {"method": "r²SCAN", "program": "dft", "energy_above_hull_meV_per_atom": 46, "magnetic_order": "none"}, "notes_on_the_results": {"notes": ["By Löwdin's projections, Ru's d orbitals hold 7.29 electrons, and dxy + dx²−y² − (dxz + dyz)/2 − dz² is +0.07, with z along the axis of Vzz. These counts move charge from anions to cations, so they compare only between sites with like neighbours, and to about 0.03 electron. A positive imbalance makes Vzz more positive, but uneven p orbitals, which aren't counted, often outweigh it."]}, "run_times": {"this_property": ["r²SCAN single point with electric field gradients (4 atoms, 16,800 k-points): 18 s on 16 vCPUs (AMD EPYC).", "r²SCAN single point with electric field gradients (4 atoms, 6,750 k-points): 26 s on 4 vCPUs (AMD EPYC).", "r²SCAN single point (4 atoms, 3,456 k-points): 16 s on 4 vCPUs (AMD EPYC).", "Together these used 7.6 vCPU-minutes."]}}